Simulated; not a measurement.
{"material": "amorphous Si₀.₈Sm₀.₂O₁.₉ on 4H-SiC", "family": "amorphous insulators on GaN and silicon carbide", "design": {"channel": "4H-SiC", "host": "Si", "guest": "Sm", "share": 0.2, "nitrogen": 0}, "what": "one cell of amorphous Si₀.₈Sm₀.₂O₁.₉", "formula": "Sm8O76Si32", "method": "Quenched from the melt with the learned potential PET-MAD, which also gave the vibrations, and relaxed with its cell in r²SCAN (our DFT code). The gap with vibrations is from one snapshot, so its difference from the gap at rest is noisy. A gap is at Γ. It passes over one filled level for every 20 anions, and up to as many empty ones that are spread over fewer than ten atoms. The optical permittivity is from r²SCAN in VASP.", "check_against_measurements": {"summary": "Barriers for holes were compared with 18 photoemission values from three groups, mostly of simple oxides on GaN. A change of insulator within one group's values was 0.63 eV off, against 1.03 eV for predicting no change, but among the metal oxides alone it was hardly better than predicting no change. Barriers for electrons failed the same check (1.6 eV off, no better than no change), and oxynitrides, the interface's own dipole and the other properties are unchecked.", "properties": {"barrier for holes": {"bar": "missed, with an error in a change of 0.63 eV, where 0.5 was allowed and predicting no change gives 1.03", "least_change_taken_as_resolved": "0.65 eV"}}, "failed": {"barrier for electrons": "an error in a change of 1.63 eV, against a bar of 0.50 and 1.60 for predicting no change"}}, "known_limit": "Against 12 measured cases on GaN and SiC, ten of this method's conduction edges were within about 0.8 eV, as often high as low. MgO's was about 3 eV too low, and that of an oxide of Al and Ti 1.5 eV too high. So a change in the barrier for electrons between insulators was no better than predicting none. Where our DFT code holds a lanthanide's 4f shell in the core, it uses pslibrary's PAW files with an added f projector. That projector was set by agreement with VASP, so a repeat in VASP isn't wholly independent.", "caveats": ["The learned potential treated Sm as Y. DFT has Sm with its 4f shell in the core, so the edges leave out any 4f levels.", "By our own rule, a cell is partly crystallised if its cations' strongest Bragg peak is over half a perfect crystal's. Glassy ones have 0.15 to 0.4 of it, and some lie between.", "The hybrid's gaps of these glasses can miss those of real films by about 2 eV either way. Silica's is 9.9 eV against a measured 8.9 (Afanas'ev and Stesmans, 2000), and MgO's barriers on GaN are 2.3 eV for holes and 0.1 for electrons, against a measured 1.2 and 2.8 (Supardan and colleagues, 2019)."], "quench_ps": 13.8, "partly_crystallised": false, "density_g_cm3": 3.153, "optical_permittivity_zz": 2.442, "gap_ev": {"r2scan": 5.144, "hse06": 6.243, "dielectric_dependent_pbe0": 8.576, "dielectric_dependent_pbe0_with_vibrations": 8.323}, "cations": {"Si": {"anions_around": 4.0, "median_bond_angstrom": 1.624}, "Sm": {"anions_around": 5.625, "median_bond_angstrom": 2.3}}, "largest_force_left_ev_angstrom": 0.05, "structure_from_learned_potential": {"lattice_angstrom": [[11.961, 0.0, 0.0], [0.0, 11.961, 0.0], [0.0, 0.0, 11.961]], "sites_fractional": [["Si", 0.8061, 0.334, 0.8579], ["O", 0.3341, 0.5439, 0.7822], ["O", 0.8031, 0.6636, 0.9636], ["O", 0.5833, 0.7553, 0.7668], ["O", 0.2225, 0.2601, 0.5088], ["O", 0.3193, 0.0358, 0.6561], ["Si", 0.9905, 0.9319, 0.9142], ["Si", 0.515, 0.3093, 0.1706], ["O", 0.3006, 0.328, 0.809], ["Sm", 0.6638, 0.4512, 0.4073], ["O", 0.1369, 0.493, 0.8752], ["O", 0.8866, 0.081, 0.7063], ["Sm", 0.113, 0.3294, 0.8291], ["Sm", 0.9441, 0.9339, 0.6028], ["O", 0.3206, 0.1052, 0.1237], ["O", 0.6566, 0.724, 0.5667], ["O", 0.0487, 0.486, 0.3119], ["Sm", 0.8473, 0.7994, 0.0712], ["O", 0.6875, 0.075, 0.5913], ["O", 0.3006, 0.8458, 0.56], ["Si", 0.3152, 0.7246, 0.5053], ["Si", 0.3478, 0.7416, 0.02], ["O", 0.707, 0.1875, 0.3964], ["O", 0.2076, 0.6507, 0.5478], ["Si", 0.6026, 0.3426, 0.6824], ["Si", 0.2273, 0.5892, 0.8562], ["O", 0.156, 0.7898, 0.2258], ["O", 0.9305, 0.7858, 0.2311], ["O", 0.7745, 0.8562, 0.6974], ["O", 0.2062, 0.3478, 0.2466], ["O", 0.4971, 0.0475, 0.4878], ["O", 0.6815, 0.0905, 0.9753], ["O", 0.1619, 0.2593, 0.9877], ["O", 0.24, 0.0159, 0.4366], ["Si", 0.3984, 0.014, 0.7652], ["Si", 0.6965, 0.7431, 0.6934], ["O", 0.437, 0.6764, 0.537], ["O", 0.0195, 0.3414, 0.4675], ["O", 0.9979, 0.5547, 0.5411], ["Si", 0.0925, 0.2241, 0.5088], ["Si", 0.2651, 0.7042, 0.248], ["O", 0.0729, 0.0339, 0.9427], ["Sm", 0.1661, 0.9476, 0.0773], ["O", 0.9121, 0.2546, 0.8163], ["O", 0.1703, 0.6952, 0.7889], ["O", 0.7905, 0.2823, 0.9839], ["Si", 0.3756, 0.4208, 0.7439], ["Si", 0.6258, 0.9718, 0.0289], ["O", 0.0482, 0.9154, 0.3756], ["O", 0.8375, 0.2286, 0.5641], ["Si", 0.4317, 0.0621, 0.1826], ["Si", 0.125, 0.0267, 0.3641], ["Si", 0.9163, 0.2182, 0.6776], ["Sm", 0.7382, 0.0099, 0.7909], ["O", 0.9357, 0.3753, 0.6687], ["Si", 0.8357, 0.6022, 0.8507], ["O", 0.6319, 0.004, 0.3172], ["O", 0.0495, 0.7095, 0.4048], ["Si", 0.7791, 0.1243, 0.4994], ["Si", 0.5545, 0.1009, 0.5986], ["Si", 0.5194, 0.9601, 0.3833], ["O", 0.2297, 0.5752, 0.2391], ["Si", 0.5106, 0.8192, 0.8579], ["O", 0.1333, 0.0542, 0.2325], ["O", 0.1453, 0.4206, 0.6263], ["O", 0.5194, 0.1704, 0.2365], ["O", 0.2882, 0.858, 0.9992], ["O", 0.3757, 0.0949, 0.8662], ["O", 0.646, 0.4177, 0.5835], ["O", 0.8557, 0.9454, 0.9174], ["O", 0.4069, 0.8824, 0.799], ["O", 0.3091, 0.7343, 0.3707], ["O", 0.5775, 0.3752, 0.2653], ["O", 0.508, 0.3985, 0.7647], ["O", 0.5948, 0.6141, 0.3914], ["O", 0.8333, 0.4649, 0.8653], ["Si", 0.6548, 0.1324, 0.2837], ["O", 0.2413, 0.4645, 0.4271], ["O", 0.7595, 0.6337, 0.742], ["Sm", 0.1156, 0.2292, 0.1616], ["Sm", 0.3408, 0.2343, 0.9723], ["O", 0.7018, 0.3012, 0.7742], ["O", 0.6001, 0.9139, 0.9067], ["O", 0.1148, 0.9688, 0.604], ["O", 0.5409, 0.2322, 0.6237], ["O", 0.2774, 0.6364, 0.9726], ["O", 0.0512, 0.2034, 0.6372], ["O", 0.3596, 0.727, 0.1555], ["O", 0.0185, 0.8452, 0.0172], ["O", 0.7043, 0.9004, 0.1045], ["O", 0.0172, 0.8642, 0.7949], ["O", 0.5345, 0.834, 0.4212], ["O", 0.8572, 0.0226, 0.47], ["O", 0.5111, 0.0091, 0.0879], ["Si", 0.0747, 0.665, 0.5271], ["Si", 0.0155, 0.43, 0.5804], ["O", 0.7319, 0.1605, 0.176], ["O", 0.3978, 0.3311, 0.1172], ["O", 0.3617, 0.4093, 0.6074], ["O", 0.5893, 0.2759, 0.0587], ["Si", 0.9555, 0.3889, 0.3309], ["O", 0.9678, 0.2902, 0.2437], ["Si", 0.0447, 0.7343, 0.7634], ["Si", 0.703, 0.2046, 0.0492], ["Si", 0.5569, 0.7084, 0.4756], ["Si", 0.2418, 0.9672, 0.5667], ["O", 0.4713, 0.7425, 0.9608], ["O", 0.5285, 0.0351, 0.7149], ["O", 0.0242, 0.7472, 0.625], ["O", 0.8377, 0.4331, 0.3671], ["Si", 0.1837, 0.4655, 0.3018], ["O", 0.9611, 0.6426, 0.8126], ["O", 0.0594, 0.1338, 0.4185], ["Si", 0.2498, 0.3914, 0.5385], ["Si", 0.0384, 0.7986, 0.3036], ["O", 0.4206, 0.9803, 0.2901]]}, "structure_after_r2scan": {"lattice_angstrom": [[12.152, 0.078, -0.36], [0.078, 12.26, 0.136], [-0.36, 0.136, 11.742]], "sites_fractional": [["Si", 0.807, 0.3256, 0.8532], ["O", 0.3362, 0.5388, 0.7804], ["O", 0.8115, 0.6383, 0.9812], ["O", 0.5929, 0.7434, 0.7862], ["O", 0.2048, 0.2725, 0.5009], ["O", 0.3201, 0.0272, 0.6507], ["Si", 0.9933, 0.9171, 0.9256], ["Si", 0.5213, 0.3002, 0.1563], ["O", 0.2922, 0.3297, 0.7879], ["Sm", 0.6513, 0.4633, 0.3994], ["O", 0.1607, 0.4924, 0.8987], ["O", 0.9029, 0.0587, 0.7167], ["Sm", 0.0997, 0.3572, 0.8056], ["Sm", 0.9462, 0.9094, 0.6042], ["O", 0.3291, 0.0899, 0.1098], ["O", 0.6549, 0.7107, 0.5784], ["O", 0.0312, 0.4947, 0.2926], ["Sm", 0.8544, 0.7838, 0.0827], ["O", 0.6891, 0.0796, 0.5987], ["O", 0.2948, 0.85, 0.5403], ["Si", 0.3165, 0.7248, 0.5129], ["Si", 0.3554, 0.7452, 0.0256], ["O", 0.7064, 0.1839, 0.3972], ["O", 0.2151, 0.654, 0.5625], ["Si", 0.5938, 0.34, 0.6794], ["Si", 0.2457, 0.5835, 0.8678], ["O", 0.1633, 0.8052, 0.2431], ["O", 0.9418, 0.7676, 0.2511], ["O", 0.7714, 0.8427, 0.7061], ["O", 0.1834, 0.3718, 0.2074], ["O", 0.5007, 0.0514, 0.4848], ["O", 0.6841, 0.0826, 0.978], ["O", 0.1415, 0.2533, 0.9617], ["O", 0.2249, 0.029, 0.4349], ["Si", 0.4055, 0.0064, 0.7612], ["Si", 0.6986, 0.7312, 0.7077], ["O", 0.4396, 0.6885, 0.5573], ["O", 0.0024, 0.3561, 0.4645], ["O", 0.0122, 0.5711, 0.5028], ["Si", 0.0767, 0.2401, 0.5047], ["Si", 0.2606, 0.7068, 0.2503], ["O", 0.0707, 0.0207, 0.9428], ["Sm", 0.1811, 0.9543, 0.0863], ["O", 0.9085, 0.2569, 0.7968], ["O", 0.1756, 0.6877, 0.8078], ["O", 0.8009, 0.2601, 0.978], ["Si", 0.3705, 0.4202, 0.7331], ["Si", 0.6358, 0.9662, 0.0361], ["O", 0.0366, 0.9475, 0.337], ["O", 0.8414, 0.2187, 0.5729], ["Si", 0.4416, 0.0556, 0.1748], ["Si", 0.1142, 0.0534, 0.3536], ["Si", 0.9231, 0.1844, 0.6828], ["Sm", 0.7379, 0.9983, 0.7935], ["O", 0.9508, 0.4322, 0.6765], ["Si", 0.8453, 0.5854, 0.8666], ["O", 0.6351, 0.001, 0.3251], ["O", 0.0642, 0.7698, 0.4421], ["Si", 0.7777, 0.1209, 0.5042], ["Si", 0.5561, 0.1026, 0.5995], ["Si", 0.5241, 0.961, 0.3878], ["O", 0.2033, 0.5925, 0.2228], ["Si", 0.5204, 0.8149, 0.8669], ["O", 0.1359, 0.0931, 0.226], ["O", 0.1452, 0.4351, 0.6107], ["O", 0.5273, 0.1632, 0.2259], ["O", 0.2839, 0.8508, 0.991], ["O", 0.3852, 0.0847, 0.8618], ["O", 0.6337, 0.4129, 0.5784], ["O", 0.8606, 0.9307, 0.9263], ["O", 0.4201, 0.8767, 0.7945], ["O", 0.3131, 0.7082, 0.3775], ["O", 0.5755, 0.3677, 0.256], ["O", 0.501, 0.3924, 0.7581], ["O", 0.5729, 0.6256, 0.3924], ["O", 0.8433, 0.4493, 0.8759], ["Si", 0.6584, 0.1245, 0.2833], ["O", 0.2276, 0.4677, 0.4049], ["O", 0.768, 0.6245, 0.7548], ["Sm", 0.0779, 0.2497, 0.1358], ["Sm", 0.3222, 0.2248, 0.955], ["O", 0.6959, 0.3024, 0.7748], ["O", 0.6094, 0.9081, 0.9124], ["O", 0.1145, 0.9584, 0.6035], ["O", 0.5373, 0.229, 0.6231], ["O", 0.3113, 0.6303, 0.9785], ["O", 0.0468, 0.213, 0.6377], ["O", 0.3557, 0.7343, 0.1653], ["O", 0.0266, 0.8386, 0.0363], ["O", 0.718, 0.8982, 0.1168], ["O", 0.0152, 0.8447, 0.8093], ["O", 0.5359, 0.8395, 0.4359], ["O", 0.8512, 0.0192, 0.4783], ["O", 0.5223, 0.9988, 0.09], ["Si", 0.0845, 0.6757, 0.5373], ["Si", 0.0136, 0.4551, 0.5682], ["O", 0.7365, 0.1495, 0.1791], ["O", 0.4032, 0.3152, 0.0983], ["O", 0.3548, 0.4173, 0.5924], ["O", 0.603, 0.2736, 0.0525], ["Si", 0.9374, 0.4067, 0.3211], ["O", 0.9391, 0.3081, 0.2374], ["Si", 0.0477, 0.7174, 0.7865], ["Si", 0.7093, 0.1956, 0.0472], ["Si", 0.5504, 0.7121, 0.4862], ["Si", 0.2358, 0.9661, 0.5608], ["O", 0.4804, 0.7547, 0.9798], ["O", 0.5316, 0.0312, 0.7131], ["O", 0.0236, 0.7243, 0.646], ["O", 0.8277, 0.4568, 0.3626], ["Si", 0.1632, 0.4783, 0.2772], ["O", 0.9696, 0.6283, 0.8405], ["O", 0.0438, 0.1481, 0.4166], ["Si", 0.2402, 0.3999, 0.5224], ["Si", 0.0462, 0.8181, 0.3115], ["O", 0.4265, 0.9796, 0.2873]]}, "run_times": ["r²SCAN and HSE06 on the channel's crystal in our DFT code (8 atoms): 8 s on 16 vCPUs (Intel Xeon).", "melt, quench and vibrations of the glass with PET-MAD, 6 runs (116 atoms): 2,537 to 2,732 s each on 4 vCPUs (AMD EPYC).", "r²SCAN relaxation of the glass in our DFT code, 6 runs (116 atoms): 136 to 487 s each on 16 vCPUs (AMD EPYC, Intel Xeon).", "levels of the glass in our DFT code, once with HSE06 and twice with dielectric-dependent PBE0, 6 runs (116 atoms): 236 to 790 s each on 16 vCPUs (AMD EPYC, Intel Xeon).", "melt and quench of the insulator on the channel with PET-MAD, 10 runs (296 atoms): 778 to 2,028 s each on 16 vCPUs (AMD EPYC, Intel Xeon).", "r²SCAN relaxation of the stack in our DFT code, 10 runs (392 atoms): 199 to 335 s each on 16 vCPUs (AMD EPYC, Intel Xeon)."]}